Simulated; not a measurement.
{"material": "Hf₂Ga on InGaAs₂(001)", "family": "metallic compounds on III–V and II–VI semiconductors", "design": {"semiconductor": "InGaAs2", "face": "(001)", "contact": "Hf2Ga"}, "name": "Hf₂Ga on InGaAs₂(001)", "semiconductor": "InGaAs2", "semiconductor_face": "(001)", "contact": "Hf2Ga", "contact_structure": "relaxed from COD 1524524", "contact_space_group": "I4/mcm", "spin": "none, so any magnetic order is left out", "terminating_element": null, "segregated_element": null, "method": "Periodic cells of alternating semiconductor and contact, each with two interfaces and its own orientation of the contact, which takes the strain. The learned potential PET-MAD chose each cell's endings and arrangement. Our DFT code then relaxed all but the semiconductor's middle in r²SCAN (PAW, 480 eV). A barrier joins r²SCAN's Fermi level to the bulk's HSE06 band edges through the electrostatic potential in that middle, with spin–orbit coupling in the valence edge. It and the interface energy are means of the cell's two interfaces. The interface energy is against the bulk semiconductor and the strained contact, whose strain energy is the learned potential's, at the chemical potentials given, which are in the middle of any range that is left free, and against the pure element for any added atoms. That with no reservoir has each cell at the potentials that favour it least, of those that the two crystals allow with the difference between the two mixed elements held as given. A relaxation has settled once its forces are under 0.12 eV/Å and the next step promises under 0.03 eV, or once they are under 0.35 eV/Å and two steps have gained under 0.03 eV.", "check_against_measurements": {"summary": "This method failed its comparison with measurements on such contacts. Against 47 published barriers of cleanly laid contacts on III–V crystals, nearly all pure metals and two on an antimony-covered face, it was 0.30 eV off (root mean square), and 0.19 eV too low on average. The difference between two contacts on one crystal was 0.22 eV off, which is worse than the 0.17 eV of predicting none, though the difference between two semiconductors under one metal did beat that. These compounds, the ordered alloys and interface energies are unchecked. So these values are this method's, and aren't known to be a real contact's.", "properties": {}}, "notes": ["arsenic's chemical potential is against its layers as r²SCAN relaxed them, which lie much further apart than in grey arsenic", "every interface is clean and at 0 K; the search lets the outer 3 to 4 Å of each crystal mix, which for a reactive metal can take up most or all of the contact, as that may be only 11 Å thick", "the search is short and can miss the lowest arrangement, and the barriers have no image lowering or band bending", "the k-mesh is shifted to leave out the zone's centre, so states at a band's very edge aren't sampled; a negative barrier means that the Fermi level lies in the band, and its size is rough", "VASP supplied the band edges' small steps from the k-mesh to the true extrema, and the spin–orbit shift", "the two mixed elements' chemical potentials differ as the energies of formation of InAs and GaAs do, or as nearly as the contact allows", "InGaAs₂ is an ordered crystal, which stands for the alloy with equal parts"], "caution": "Some of these results are doubtful; see the notes after them.", "electron_barrier_eV": -0.17, "hole_barrier_eV": 0.69, "hse06_band_gap_eV": 0.52, "interface_energy_J_per_m2": 0.13, "interface_energy_with_no_reservoir_J_per_m2": 0.48, "values_are": "means over the cells", "cells_without_a_result": 0, "barrier_standard_error_eV": 0.1, "barrier_standard_error_is": "from the 0.14 eV by which such a contact's cells usually scatter", "chemical_potentials_against_the_elements_eV": {"In": -0.36, "Ga": -0.49, "As": -0.36, "Hf": -0.45}, "cells": [{"contact_face": "(001)", "contact_strains_percent": [-1.7, -1.7], "area_angstrom2": 86.3, "formula": "As45Ga40Hf50In20", "electron_barrier_eV": -0.25, "hole_barrier_eV": 0.77, "interface_energy_J_per_m2": 0.16, "rough_electron_barriers_at_the_semiconductors_upper_and_lower_faces_from_the_field_in_its_middle_eV": [-0.14, -0.35], "k_mesh": [4, 4, 1], "largest_force_eV_per_angstrom": 0.07, "relaxation_settled": true, "thickest_mixed_layer_angstrom": 0.8, "contact_atoms": 70, "contact_atoms_over_3.6_angstrom_from_the_semiconductors": 49, "structure_from_the_learned_potential": {"lattice_angstrom": [[4.154, 8.308, 0.0], [-8.308, 4.154, 0.0], [-0.003, -2.295, 40.648]], "species": ["Hf", "Hf", "Hf", "Hf", "Hf", "Hf", "Hf", "Hf", "Ga", "Ga", "Ga", "Ga", "Hf", "Hf", "Hf", "Hf", "Hf", "Hf", "Hf", "Hf", "As", "As", "As", "As", "As", "Hf", "In", "In", "In", "In", "In", "As", "As", "As", "As", "As", "Ga", "Ga", "Ga", "Ga", "Ga", "As", "As", "As", "As", "As", "In", "In", "In", "In", "In", "As", "As", "As", "As", "As", "Ga", "Ga", "Ga", "Ga", "Ga", "As", "As", "As", "As", "As", "In", "In", "In", "In", "In", "As", "As", "As", "As", "As", "Ga", "Ga", "Ga", "Ga", "Ga", "As", "As", "As", "As", "As", "In", "In", "In", "In", "In", "As", "As", "As", "As", "As", "Ga", "Ga", "Ga", "Ga", "Ga", "Hf", "As", "As", "As", "As", "As", "Hf", "Hf", "Hf", "Hf", "Hf", "Hf", "Hf", "Hf", "Ga", "Ga", "Ga", "Ga", "Hf", "Hf", "Hf", "Hf", "Hf", "Hf", "Hf", "Hf", "Ga", "Ga", "Ga", "Ga", "Hf", "Hf", "Hf", "Hf", "Hf", "Hf", "Hf", "Hf", "Ga", "Ga", "Ga", "Ga", "Hf", "Hf", "Hf", "Hf", "Hf", "Hf", "Hf", "Hf", "Ga", "Ga", "Ga", "Ga"], "cartesian_positions_angstrom": [[-3.772, 6.028, -16.372], [2.467, 8.054, -16.361], [-2.499, 8.572, -16.366], [-5.983, 8.708, -16.357], [-0.416, 2.291, -16.378], [-6.515, 3.762, -16.357], [-3.966, 2.493, -16.38], [-0.225, 5.826, -16.381], [-2.095, 4.158, -15.207], [-0.017, 8.314, -15.062], [-6.25, 6.236, -14.985], [-4.169, 10.386, -14.813], [-1.647, 10.099, -13.869], [1.614, 6.529, -13.878], [-4.435, 7.875, -13.811], [-8.065, 4.589, -13.814], [0.275, 3.831, -13.81], [-4.468, 4.496, -13.803], [-2.456, 1.75, -13.806], [-1.73, 6.566, -13.806], [-2.096, 4.16, -12.334], [2.03, 4.518, -11.901], [-2.444, 8.304, -11.896], [2.41, 8.317, -11.896], [-6.222, 3.805, -11.898], [-4.166, 10.389, -11.715], [-6.206, 6.241, -10.617], [-2.186, 6.05, -10.36], [-1.947, 2.266, -10.365], [1.801, 6.394, -9.973], [-1.798, 10.23, -9.984], [-4.149, 10.388, -8.708], [-4.258, 6.204, -8.79], [0.131, 2.113, -8.803], [-0.255, 6.257, -8.552], [-3.889, 2.062, -8.562], [-4.162, 4.205, -7.288], [-4.179, 8.263, -7.35], [0.035, 0.056, -7.357], [0.016, 4.107, -7.29], [0.003, 8.317, -7.167], [-6.234, 4.156, -5.953], [2.086, 4.152, -5.952], [2.134, 8.3, -5.94], [-2.073, 4.153, -5.947], [-2.124, 8.319, -5.936], [-2.077, 10.385, -4.323], [-6.231, 6.231, -4.323], [2.077, 6.231, -4.323], [-2.077, 2.077, -4.323], [-2.077, 6.231, -4.323], [-4.154, 2.077, -2.726], [-4.154, 6.231, -2.726], [-4.154, 10.385, -2.726], [0.0, 2.077, -2.726], [0.0, 6.231, -2.726], [-4.154, 4.154, -1.363], [-4.154, 8.308, -1.363], [0.0, 0.0, -1.363], [0.0, 4.154, -1.363], [0.0, 8.308, -1.363], [-6.231, 4.154, 0.0], [2.077, 4.154, 0.0], [2.077, 8.308, 0.0], [-2.077, 4.154, 0.0], [-2.077, 8.308, 0.0], [-2.077, 10.385, 1.597], [-6.231, 6.231, 1.597], [2.077, 6.231, 1.597], [-2.077, 2.077, 1.597], [-2.077, 6.231, 1.597], [-4.154, 2.077, 3.195], [-4.154, 6.231, 3.195], [-4.154, 10.385, 3.195], [0.0, 2.077, 3.195], [0.0, 6.231, 3.195], [-4.154, 4.154, 4.557], [-4.154, 8.308, 4.557], [0.0, 0.0, 4.557], [0.0, 4.154, 4.557], [0.0, 8.308, 4.557], [-6.224, 4.205, 5.979], [2.082, 4.105, 5.93], [2.085, 8.287, 5.908], [-2.085, 4.204, 5.951], [-2.087, 8.276, 5.914], [-2.066, 2.08, 7.445], [-2.085, 10.363, 7.458], [2.172, 6.194, 7.472], [-2.236, 6.267, 7.601], [-6.136, 6.279, 7.655], [0.017, 6.203, 8.938], [-4.138, 2.243, 9.05], [-0.035, 1.746, 9.073], [-4.089, 10.054, 9.126], [-4.186, 6.459, 9.429], [0.146, 8.393, 10.058], [-4.053, 12.106, 10.345], [-4.322, 4.262, 10.483], [-4.139, 8.59, 11.176], [-0.386, 2.34, 11.36], [-0.019, 5.923, 11.531], [2.065, 7.722, 11.733], [1.648, 3.892, 11.757], [-2.148, 4.351, 11.797], [-1.628, 8.099, 11.81], [-6.249, 3.932, 12.162], [-0.345, 0.276, 13.56], [-2.492, 9.864, 13.605], [2.544, 5.71, 13.607], [-5.9, 6.343, 13.676], [-3.862, 3.611, 13.716], [-2.477, 6.292, 13.735], [0.286, 8.528, 13.74], [-0.318, 3.504, 13.794], [0.033, 6.024, 14.756], [-4.162, 8.094, 14.912], [-2.108, 1.866, 14.96], [-6.286, 3.943, 15.05], [-4.393, 5.611, 16.252], [-0.449, 10.39, 16.253], [-3.958, 10.576, 16.251], [-1.686, 7.837, 16.271], [0.386, 1.651, 16.281], [1.685, 4.204, 16.278], [1.804, 7.7, 16.286], [-1.843, 4.35, 16.289], [-6.254, 3.941, 17.625], [-0.009, 6.017, 17.603], [-2.104, 1.867, 17.598], [-4.16, 8.093, 17.585], [3.73, 8.344, 18.939], [-2.486, 6.265, 18.948], [-5.997, 6.417, 18.946], [0.223, 8.489, 18.955], [-2.347, 9.772, 18.944], [-0.259, 3.549, 18.955], [-3.779, 3.694, 18.951], [2.457, 5.774, 18.948], [-2.095, 1.863, 20.27], [-4.17, 8.094, 20.273], [-6.253, 3.94, 20.273], [-0.014, 6.017, 20.267], [-0.424, 10.424, 21.583], [1.669, 4.188, 21.581], [-1.846, 4.342, 21.588], [-3.928, 10.561, 21.587], [1.808, 7.693, 21.591], [-4.419, 5.626, 21.585], [0.382, 1.615, 21.59], [-1.705, 7.85, 21.585], [-6.249, 3.94, 22.957], [-0.017, 6.017, 22.946], [-2.097, 1.863, 22.902], [-4.171, 8.092, 22.941]]}, "structure_relaxed_in_r2scan": {"lattice_angstrom": [[4.154, 8.308, 0.0], [-8.308, 4.154, 0.0], [0.102, -2.267, 40.685]], "species": ["Hf", "Hf", "Hf", "Hf", "Hf", "Hf", "Hf", "Hf", "Ga", "Ga", "Ga", "Ga", "Hf", "Hf", "Hf", "Hf", "Hf", "Hf", "Hf", "Hf", "As", "As", "As", "As", "As", "Hf", "In", "In", "In", "In", "In", "As", "As", "As", "As", "As", "Ga", "Ga", "Ga", "Ga", "Ga", "As", "As", "As", "As", "As", "In", "In", "In", "In", "In", "As", "As", "As", "As", "As", "Ga", "Ga", "Ga", "Ga", "Ga", "As", "As", "As", "As", "As", "In", "In", "In", "In", "In", "As", "As", "As", "As", "As", "Ga", "Ga", "Ga", "Ga", "Ga", "As", "As", "As", "As", "As", "In", "In", "In", "In", "In", "As", "As", "As", "As", "As", "Ga", "Ga", "Ga", "Ga", "Ga", "Hf", "As", "As", "As", "As", "As", "Hf", "Hf", "Hf", "Hf", "Hf", "Hf", "Hf", "Hf", "Ga", "Ga", "Ga", "Ga", "Hf", "Hf", "Hf", "Hf", "Hf", "Hf", "Hf", "Hf", "Ga", "Ga", "Ga", "Ga", "Hf", "Hf", "Hf", "Hf", "Hf", "Hf", "Hf", "Hf", "Ga", "Ga", "Ga", "Ga", "Hf", "Hf", "Hf", "Hf", "Hf", "Hf", "Hf", "Hf", "Ga", "Ga", "Ga", "Ga"], "cartesian_positions_angstrom": [[-3.861, 6.005, -16.315], [2.385, 8.047, -16.348], [-2.589, 8.549, -16.338], [-6.08, 8.708, -16.335], [-0.52, 2.293, -16.339], [-6.597, 3.733, -16.326], [-4.045, 2.493, -16.338], [-0.327, 5.823, -16.334], [-2.193, 4.158, -15.148], [-0.102, 8.309, -15.056], [-6.344, 6.228, -15.035], [-4.256, 10.355, -14.862], [-1.753, 10.064, -13.834], [1.565, 6.542, -13.846], [-4.555, 7.848, -13.72], [-8.162, 4.556, -13.808], [0.23, 3.851, -13.806], [-4.601, 4.523, -13.728], [-2.508, 1.718, -13.773], [-1.838, 6.578, -13.76], [-2.172, 4.146, -12.294], [1.853, 4.661, -11.857], [-2.524, 8.316, -11.854], [2.361, 8.319, -11.872], [-6.347, 3.666, -11.911], [-4.256, 10.369, -11.578], [-5.461, 6.247, -11.218], [-2.07, 6.091, -10.317], [-1.81, 2.246, -10.324], [1.803, 6.46, -9.835], [-1.801, 10.202, -9.939], [-4.117, 10.39, -8.598], [-4.235, 6.188, -8.785], [0.384, 2.124, -8.894], [-0.24, 6.243, -8.416], [-3.855, 2.054, -8.556], [-4.152, 4.193, -7.294], [-4.174, 8.238, -7.344], [0.048, 0.15, -7.397], [0.023, 3.995, -7.313], [0.011, 8.347, -7.124], [-6.23, 4.158, -5.941], [2.085, 4.145, -5.932], [2.156, 8.31, -5.922], [-2.064, 4.146, -5.934], [-2.127, 8.319, -5.908], [-2.077, 10.385, -4.323], [-6.231, 6.231, -4.323], [2.077, 6.231, -4.323], [-2.077, 2.077, -4.323], [-2.077, 6.231, -4.323], [-4.154, 2.077, -2.726], [-4.154, 6.231, -2.726], [-4.154, 10.385, -2.726], [0.0, 2.077, -2.726], [0.0, 6.231, -2.726], [-4.154, 4.154, -1.363], [-4.154, 8.308, -1.363], [0.0, 0.0, -1.363], [0.0, 4.154, -1.363], [0.0, 8.308, -1.363], [-6.231, 4.154, 0.0], [2.077, 4.154, 0.0], [2.077, 8.308, 0.0], [-2.077, 4.154, 0.0], [-2.077, 8.308, 0.0], [-2.077, 10.385, 1.597], [-6.231, 6.231, 1.597], [2.077, 6.231, 1.597], [-2.077, 2.077, 1.597], [-2.077, 6.231, 1.597], [-4.154, 2.077, 3.195], [-4.154, 6.231, 3.195], [-4.154, 10.385, 3.195], [0.0, 2.077, 3.195], [0.0, 6.231, 3.195], [-4.154, 4.154, 4.557], [-4.154, 8.308, 4.557], [0.0, 0.0, 4.557], [0.0, 4.154, 4.557], [0.0, 8.308, 4.557], [-6.24, 4.18, 5.945], [2.082, 4.095, 5.918], [2.091, 8.276, 5.901], [-2.079, 4.179, 5.91], [-2.094, 8.266, 5.904], [-2.057, 2.072, 7.442], [-2.093, 10.352, 7.473], [2.184, 6.182, 7.483], [-2.312, 6.219, 7.562], [-6.129, 6.231, 7.631], [-0.023, 6.226, 8.831], [-4.135, 2.242, 9.025], [-0.035, 1.822, 9.081], [-4.095, 10.081, 9.166], [-4.204, 6.462, 9.37], [0.106, 8.4, 10.029], [-4.1, 12.19, 10.349], [-4.335, 4.279, 10.436], [-4.088, 9.121, 11.502], [-0.369, 2.395, 11.409], [-0.023, 5.89, 11.408], [1.971, 7.765, 11.749], [1.711, 3.97, 11.728], [-2.169, 4.418, 11.776], [-1.586, 8.127, 11.838], [-6.195, 3.95, 12.17], [-0.328, 0.274, 13.529], [-2.413, 9.868, 13.707], [2.498, 5.762, 13.69], [-5.922, 6.39, 13.701], [-3.796, 3.656, 13.766], [-2.422, 6.303, 13.78], [0.296, 8.496, 13.807], [-0.271, 3.581, 13.82], [0.031, 6.039, 14.925], [-4.152, 8.12, 14.954], [-2.066, 1.885, 15.004], [-6.262, 3.985, 15.068], [-4.383, 5.643, 16.282], [-0.427, 10.418, 16.274], [-3.928, 10.6, 16.268], [-1.667, 7.872, 16.291], [0.403, 1.663, 16.276], [1.699, 4.217, 16.297], [1.833, 7.711, 16.318], [-1.838, 4.37, 16.313], [-6.242, 3.966, 17.666], [0.001, 6.036, 17.662], [-2.084, 1.886, 17.63], [-4.142, 8.12, 17.641], [3.737, 8.36, 19.0], [-2.48, 6.278, 19.008], [-5.99, 6.444, 19.003], [0.235, 8.521, 19.013], [-2.325, 9.794, 19.01], [-0.234, 3.561, 19.019], [-3.76, 3.725, 19.001], [2.478, 5.795, 19.014], [-2.082, 1.889, 20.325], [-4.154, 8.117, 20.322], [-6.243, 3.967, 20.309], [0.001, 6.041, 20.31], [-0.415, 10.442, 21.614], [1.674, 4.196, 21.623], [-1.837, 4.373, 21.625], [-3.918, 10.592, 21.626], [1.83, 7.712, 21.636], [-4.403, 5.637, 21.625], [0.398, 1.643, 21.627], [-1.677, 7.872, 21.62], [-6.238, 3.95, 23.004], [-0.001, 6.041, 22.993], [-2.088, 1.89, 22.954], [-4.154, 8.108, 22.974]]}}, {"contact_face": "(100)", "contact_strains_percent": [4.4, -6.0], "area_angstrom2": 103.5, "formula": "As56Ga42Hf45In24", "electron_barrier_eV": -0.1, "hole_barrier_eV": 0.62, "interface_energy_J_per_m2": 0.11, "rough_electron_barriers_at_the_semiconductors_upper_and_lower_faces_from_the_field_in_its_middle_eV": [0.07, -0.27], "k_mesh": [4, 2, 1], "largest_force_eV_per_angstrom": 0.06, "relaxation_settled": true, "thickest_mixed_layer_angstrom": 1.1, "contact_atoms": 63, "contact_atoms_over_3.6_angstrom_from_the_semiconductors": 34, "structure_from_the_learned_potential": {"lattice_angstrom": [[8.308, 0.0, 0.0], [0.0, 12.462, 0.0], [1.412, -2.116, 36.629]], "species": ["Ga", "Ga", "Ga", "Ga", "Ga", "Ga", "Hf", "Hf", "Hf", "Hf", "Hf", "Hf", "Hf", "Hf", "Hf", "Hf", "Hf", "Hf", "As", "As", "As", "As", "As", "As", "As", "As", "In", "In", "In", "In", "In", "In", "As", "As", "As", "As", "As", "As", "Ga", "Ga", "Ga", "Ga", "Ga", "Ga", "As", "As", "As", "As", "As", "As", "In", "In", "In", "In", "In", "In", "As", "As", "As", "As", "As", "As", "Ga", "Ga", "Ga", "Ga", "Ga", "Ga", "As", "As", "As", "As", "As", "As", "In", "In", "In", "In", "In", "In", "As", "As", "As", "As", "As", "As", "Ga", "Ga", "Ga", "Ga", "Ga", "Ga", "As", "As", "As", "As", "As", "As", "In", "In", "In", "In", "In", "In", "As", "As", "As", "As", "As", "As", "Ga", "Ga", "Ga", "Ga", "Ga", "Ga", "As", "As", "As", "Hf", "Hf", "Hf", "Hf", "As", "As", "As", "Hf", "Hf", "Hf", "Hf", "Hf", "Ga", "Ga", "Ga", "Ga", "Ga", "Ga", "Hf", "Hf", "Hf", "Hf", "Hf", "Hf", "Hf", "Hf", "Hf", "Hf", "Hf", "Hf", "Ga", "Ga", "Ga", "Ga", "Ga", "Ga", "Hf", "Hf", "Hf", "Hf", "Hf", "Hf", "Hf", "Hf", "Hf", "Hf", "Hf", "Hf"], "cartesian_positions_angstrom": [[2.201, 12.441, -15.572], [3.598, 10.37, -15.573], [4.994, 8.307, -15.595], [0.798, 2.057, -15.594], [6.399, 6.236, -15.614], [7.752, 4.149, -15.587], [2.098, 4.568, -14.734], [5.112, 3.72, -14.674], [4.861, 0.452, -14.596], [2.318, 7.827, -14.646], [7.623, 8.724, -14.6], [-0.432, 12.019, -14.567], [2.39, 1.75, -13.341], [4.779, 6.518, -13.404], [5.218, 10.122, -13.28], [1.97, 10.605, -13.268], [-0.334, 5.837, -13.301], [7.582, 2.482, -13.245], [0.751, 8.223, -12.238], [3.781, 12.284, -12.106], [3.42, 8.424, -12.135], [6.377, 0.086, -12.185], [1.411, 4.058, -12.174], [5.893, 4.324, -12.115], [0.608, 0.178, -12.041], [6.542, 8.097, -12.037], [2.066, 6.245, -10.524], [6.279, 2.204, -10.272], [2.067, 10.464, -10.314], [6.191, 10.358, -10.264], [2.128, 2.042, -10.321], [6.251, 6.15, -10.101], [4.059, 6.236, -8.714], [4.19, 2.09, -8.684], [4.116, 10.402, -8.638], [0.107, 6.218, -8.675], [-0.012, 10.382, -8.676], [8.37, 2.09, -8.668], [-0.006, -0.002, -7.296], [8.349, 4.142, -7.276], [8.277, 8.32, -7.294], [4.178, 12.47, -7.274], [4.178, 4.162, -7.299], [4.123, 8.327, -7.286], [6.245, 0.005, -5.925], [6.255, 4.163, -5.944], [6.207, 8.295, -5.941], [2.081, 12.467, -5.943], [2.111, 4.153, -5.931], [2.048, 8.305, -5.937], [6.231, 10.385, -4.323], [6.231, 2.077, -4.323], [6.231, 6.231, -4.323], [2.077, 10.385, -4.323], [2.077, 2.077, -4.323], [2.077, 6.231, -4.323], [0.0, 10.385, -2.726], [8.308, 2.077, -2.726], [8.308, 6.231, -2.726], [4.154, 10.385, -2.726], [4.154, 2.077, -2.726], [4.154, 6.231, -2.726], [0.0, 0.0, -1.363], [8.308, 4.154, -1.363], [8.308, 8.308, -1.363], [4.154, 12.462, -1.363], [4.154, 4.154, -1.363], [4.154, 8.308, -1.363], [6.231, 0.0, 0.0], [6.231, 4.154, 0.0], [6.231, 8.308, 0.0], [2.077, 12.462, 0.0], [2.077, 4.154, 0.0], [2.077, 8.308, 0.0], [6.231, 10.385, 1.597], [6.231, 2.077, 1.597], [6.231, 6.231, 1.597], [2.077, 10.385, 1.597], [2.077, 2.077, 1.597], [2.077, 6.231, 1.597], [0.0, 10.385, 3.195], [8.308, 2.077, 3.195], [8.308, 6.231, 3.195], [4.154, 10.385, 3.195], [4.154, 2.077, 3.195], [4.154, 6.231, 3.195], [0.0, 0.0, 4.557], [8.308, 4.154, 4.557], [8.308, 8.308, 4.557], [4.154, 12.462, 4.557], [4.154, 4.154, 4.557], [4.154, 8.308, 4.557], [6.223, 0.022, 5.96], [6.22, 4.151, 5.963], [6.226, 8.303, 5.982], [2.087, 12.44, 5.872], [2.076, 4.134, 5.902], [2.088, 8.297, 5.898], [2.11, 2.034, 7.451], [2.103, 10.377, 7.466], [2.102, 6.217, 7.472], [6.171, 10.408, 7.583], [6.236, 2.094, 7.615], [6.136, 6.21, 7.612], [0.06, 10.533, 9.025], [0.043, 6.071, 9.104], [4.066, 2.026, 9.124], [0.098, 2.007, 9.208], [4.076, 10.36, 9.252], [4.018, 6.342, 9.248], [0.53, 8.374, 10.033], [0.952, 4.026, 10.374], [3.52, 4.097, 10.414], [3.48, 0.06, 10.561], [0.871, 12.328, 10.651], [2.895, 8.434, 10.747], [6.02, 4.199, 10.943], [6.542, 8.15, 11.113], [6.324, 12.314, 11.139], [7.492, 2.191, 11.876], [4.94, 10.079, 11.881], [7.794, 5.87, 11.897], [4.519, 6.52, 11.972], [3.034, 1.932, 12.601], [1.774, 10.312, 12.719], [1.872, 6.885, 13.009], [1.958, 4.239, 13.017], [7.911, 11.895, 13.324], [7.779, 8.649, 13.391], [5.064, 3.698, 13.36], [4.91, 0.344, 13.378], [7.736, 4.051, 14.212], [4.935, 8.304, 14.255], [6.284, 6.185, 14.263], [0.775, 1.926, 14.242], [3.682, 10.383, 14.414], [2.222, 12.379, 14.386], [0.586, 6.47, 15.35], [3.428, 2.389, 15.404], [6.279, 10.683, 15.339], [3.632, 5.818, 15.158], [6.525, 1.61, 15.323], [1.052, 9.926, 15.471], [6.531, 7.868, 16.612], [0.992, 3.684, 16.579], [3.781, 12.02, 16.687], [3.491, 8.652, 16.725], [6.216, 4.497, 16.592], [0.686, 0.337, 16.656], [6.395, 12.408, 17.665], [0.835, 8.224, 17.686], [3.625, 4.135, 17.601], [7.768, 10.324, 17.723], [2.24, 6.184, 17.61], [5.014, 2.037, 17.689], [2.083, 10.719, 18.698], [4.852, 6.585, 18.689], [7.629, 2.425, 18.67], [5.166, 9.923, 18.718], [7.916, 5.77, 18.64], [2.389, 1.633, 18.677], [7.935, 12.035, 20.023], [2.406, 7.876, 20.025], [5.191, 3.752, 19.979], [4.837, 0.304, 20.012], [7.62, 8.63, 20.055], [2.074, 4.489, 19.965]]}, "structure_relaxed_in_r2scan": {"lattice_angstrom": [[8.308, 0.0, 0.0], [0.0, 12.462, 0.0], [1.36, -2.121, 36.662]], "species": ["Ga", "Ga", "Ga", "Ga", "Ga", "Ga", "Hf", "Hf", "Hf", "Hf", "Hf", "Hf", "Hf", "Hf", "Hf", "Hf", "Hf", "Hf", "As", "As", "As", "As", "As", "As", "As", "As", "In", "In", "In", "In", "In", "In", "As", "As", "As", "As", "As", "As", "Ga", "Ga", "Ga", "Ga", "Ga", "Ga", "As", "As", "As", "As", "As", "As", "In", "In", "In", "In", "In", "In", "As", "As", "As", "As", "As", "As", "Ga", "Ga", "Ga", "Ga", "Ga", "Ga", "As", "As", "As", "As", "As", "As", "In", "In", "In", "In", "In", "In", "As", "As", "As", "As", "As", "As", "Ga", "Ga", "Ga", "Ga", "Ga", "Ga", "As", "As", "As", "As", "As", "As", "In", "In", "In", "In", "In", "In", "As", "As", "As", "As", "As", "As", "Ga", "Ga", "Ga", "Ga", "Ga", "Ga", "As", "As", "As", "Hf", "Hf", "Hf", "Hf", "As", "As", "As", "Hf", "Hf", "Hf", "Hf", "Hf", "Ga", "Ga", "Ga", "Ga", "Ga", "Ga", "Hf", "Hf", "Hf", "Hf", "Hf", "Hf", "Hf", "Hf", "Hf", "Hf", "Hf", "Hf", "Ga", "Ga", "Ga", "Ga", "Ga", "Ga", "Hf", "Hf", "Hf", "Hf", "Hf", "Hf", "Hf", "Hf", "Hf", "Hf", "Hf", "Hf"], "cartesian_positions_angstrom": [[2.236, 12.428, -15.556], [3.65, 10.369, -15.602], [5.067, 8.316, -15.576], [0.832, 2.043, -15.608], [6.458, 6.239, -15.633], [7.791, 4.141, -15.586], [2.113, 4.526, -14.74], [5.156, 3.784, -14.69], [4.854, 0.448, -14.588], [2.438, 7.837, -14.62], [7.698, 8.656, -14.598], [-0.386, 12.065, -14.575], [2.361, 1.734, -13.319], [4.956, 6.57, -13.35], [5.262, 10.129, -13.327], [2.069, 10.61, -13.282], [-0.308, 5.811, -13.307], [7.635, 2.504, -13.249], [0.856, 8.211, -12.269], [3.789, 12.308, -12.095], [3.548, 8.448, -12.106], [6.428, 0.063, -12.249], [1.448, 4.01, -12.173], [5.925, 4.326, -12.151], [0.681, 0.124, -12.043], [6.633, 8.204, -12.031], [1.951, 6.229, -10.528], [6.337, 2.151, -10.322], [2.025, 10.432, -10.307], [6.102, 10.407, -10.299], [2.131, 1.999, -10.287], [6.178, 6.211, -10.168], [3.996, 6.241, -8.735], [4.239, 2.077, -8.695], [4.073, 10.409, -8.614], [0.012, 6.214, -8.674], [-0.08, 10.387, -8.696], [8.371, 2.067, -8.633], [-0.003, -0.018, -7.285], [8.32, 4.139, -7.276], [8.226, 8.32, -7.307], [4.169, 12.475, -7.268], [4.159, 4.162, -7.321], [4.074, 8.321, -7.294], [6.241, 0.002, -5.914], [6.23, 4.163, -5.935], [6.164, 8.296, -5.932], [2.079, 12.466, -5.923], [2.094, 4.155, -5.93], [2.003, 8.305, -5.934], [6.231, 10.385, -4.323], [6.231, 2.077, -4.323], [6.231, 6.231, -4.323], [2.077, 10.385, -4.323], [2.077, 2.077, -4.323], [2.077, 6.231, -4.323], [0.0, 10.385, -2.726], [8.308, 2.077, -2.726], [8.308, 6.231, -2.726], [4.154, 10.385, -2.726], [4.154, 2.077, -2.726], [4.154, 6.231, -2.726], [0.0, 0.0, -1.363], [8.308, 4.154, -1.363], [8.308, 8.308, -1.363], [4.154, 12.462, -1.363], [4.154, 4.154, -1.363], [4.154, 8.308, -1.363], [6.231, 0.0, 0.0], [6.231, 4.154, 0.0], [6.231, 8.308, 0.0], [2.077, 12.462, 0.0], [2.077, 4.154, 0.0], [2.077, 8.308, 0.0], [6.231, 10.385, 1.597], [6.231, 2.077, 1.597], [6.231, 6.231, 1.597], [2.077, 10.385, 1.597], [2.077, 2.077, 1.597], [2.077, 6.231, 1.597], [0.0, 10.385, 3.195], [8.308, 2.077, 3.195], [8.308, 6.231, 3.195], [4.154, 10.385, 3.195], [4.154, 2.077, 3.195], [4.154, 6.231, 3.195], [0.0, 0.0, 4.557], [8.308, 4.154, 4.557], [8.308, 8.308, 4.557], [4.154, 12.462, 4.557], [4.154, 4.154, 4.557], [4.154, 8.308, 4.557], [6.222, 0.033, 5.952], [6.216, 4.164, 5.954], [6.231, 8.307, 5.965], [2.083, 12.442, 5.867], [2.072, 4.138, 5.89], [2.085, 8.302, 5.893], [2.084, 2.041, 7.449], [2.091, 10.383, 7.471], [2.085, 6.216, 7.463], [6.203, 10.413, 7.566], [6.207, 2.111, 7.618], [6.144, 6.225, 7.61], [0.057, 10.524, 9.042], [0.037, 6.124, 9.096], [4.036, 2.04, 9.127], [0.065, 2.017, 9.163], [4.107, 10.363, 9.184], [4.016, 6.308, 9.217], [0.595, 8.383, 10.119], [0.892, 4.023, 10.354], [3.521, 4.092, 10.463], [3.445, 0.031, 10.538], [0.845, 12.388, 10.63], [3.022, 8.443, 10.603], [6.048, 4.204, 10.913], [6.534, 8.14, 11.184], [6.285, 12.329, 11.128], [7.451, 2.189, 11.95], [4.967, 10.09, 11.922], [7.806, 5.857, 11.928], [4.505, 6.526, 11.998], [2.983, 1.926, 12.652], [1.761, 10.302, 12.757], [1.847, 6.917, 13.052], [1.985, 4.277, 13.021], [7.906, 11.881, 13.311], [7.816, 8.643, 13.405], [5.071, 3.724, 13.336], [4.923, 0.372, 13.401], [7.742, 4.044, 14.201], [4.961, 8.298, 14.264], [6.296, 6.186, 14.275], [0.782, 1.939, 14.296], [3.698, 10.358, 14.428], [2.215, 12.376, 14.424], [0.571, 6.447, 15.401], [3.442, 2.402, 15.425], [6.282, 10.7, 15.367], [3.659, 5.823, 15.206], [6.525, 1.631, 15.349], [1.067, 9.934, 15.515], [6.541, 7.899, 16.636], [0.986, 3.68, 16.618], [3.779, 12.023, 16.711], [3.515, 8.641, 16.76], [6.229, 4.484, 16.61], [0.68, 0.321, 16.688], [6.388, 12.408, 17.682], [0.844, 8.223, 17.713], [3.63, 4.129, 17.627], [7.765, 10.327, 17.754], [2.252, 6.178, 17.649], [5.008, 2.034, 17.716], [2.08, 10.686, 18.731], [4.873, 6.558, 18.711], [7.621, 2.401, 18.693], [5.165, 9.955, 18.748], [7.928, 5.788, 18.675], [2.374, 1.651, 18.702], [7.91, 12.052, 20.038], [2.409, 7.856, 20.056], [5.19, 3.756, 20.002], [4.835, 0.301, 20.027], [7.634, 8.62, 20.082], [2.1, 4.47, 19.995]]}}], "notes_on_the_results": {"notes": ["at electron barriers under 0.17 eV the Fermi level is inside r²SCAN's own conduction band, whose electrons may hold the barrier up", "the search could add or remove atoms at the chemical potentials given, as if from a reservoir, and the interface energy includes what that gained; had the two crystals been their only source, with pure elements left over or the alloy's proportions shifted, the same cells would give 0.48 J/m², or less if those elements reacted in turn", "along (001) this ordered alloy is a stack of pure planes, and the search tried only three of each face's four endings, so which parent compound's layer meets the contact, and a surplus of up to a plane, may come from that limit or from only a slight preference", "the calculated gap is 0.2 to 0.4 eV narrower than the measured one"]}, "run_times": ["structure search with the learned potential PET-MAD, 3 runs (155 to 167 atoms): 691 to 989 s each on 16 vCPUs (AMD EPYC).", "r²SCAN relaxation in our DFT code, 2 runs (155 to 167 atoms): 466 to 733 s each on 16 vCPUs (AMD EPYC).", "r²SCAN single point in our DFT code (155 atoms): 928 s on 60 vCPUs (AMD EPYC).", "r²SCAN single point in our DFT code (167 atoms): 163 s on 60 vCPUs (AMD EPYC)."]}